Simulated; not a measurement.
{"formula": "Ti10Sn6Sb", "space_group": "P-31m", "property": "Mössbauer parameters", "of": {"nucleus": "119Sn"}, "method": {"name": "r²SCAN", "program": "dft", "known_error": "In our tests its isomer shifts missed 27 measured ones by 0.12 mm/s on average, and its splittings were typically a quarter off, and too large for tin(II)."}, "notes": ["The parameters are for atoms at rest. Velocities are for the γ ray of 23.87 keV. The splitting has the sign of eQVzz, for the excited level's tabulated quadrupole moment Q of −132 mb (Stone, IAEA, INDC(NDS)-0833, 2021).", "The hyperfine field rests on the calculated magnetic order, leaves out its orbital and dipolar parts, and isn't given as a value. At Sb in Pd₂MnSb it was 15% too large (Phys. Rev. C 13, OSTI 7362589).", "The isomer shift is against CaSnO₃ or SnO₂, from the density at the nucleus by a straight line that is fitted to the measured shifts of 27 sites. How well it ranks similar crystals hasn't been tested.", "Spin–orbit coupling is left out, which can move the gradients at and beside Sn and Sb. In our tests it moved some heavy elements' by next to nothing, and Bi's in Bi₂Se₃ by over half.", "The gradients are those of the magnetic state, whose order, uneven filling of the orbitals or slight distortion can give a site a gradient or an asymmetry that the structure's symmetry forbids."], "caution": "The crystal's structure or ground state is in some doubt; see the notes after the results.", "structure": {"cell": {"a": 8.189, "c": 5.589}, "sites": [["Ti", "2c", "1/3", "2/3", 0], ["Ti", "2d", "1/3", "2/3", 0.5], ["Ti", "6k", 0.2668, 0, 0.2736], ["Sn", "6k", 0.3893, 0, 0.7558], ["Sb", "1a", 0, 0, 0]], "relaxed_in": "r²SCAN", "starting_structure": "a guess, made by putting other elements into another crystal's structure, and relaxing or resizing it with learned potentials"}, "values": {"sites": {"Sn": {"isomer_shift_mm_per_s": 1.69, "quadrupole_splitting_mm_per_s": -0.92, "Vzz_1e21_V_per_m2": 10.4, "asymmetry": 0.65, "Vzz_axis": "towards a neighbouring Ti", "contact_hyperfine_field_T": null}}}, "ground_state": {"method": "r²SCAN", "program": "dft", "energy_above_hull_meV_per_atom": 0, "magnetic_order": "antiferromagnetic"}, "notes_on_the_results": {"notes": ["At Sn the calculation gives a contact hyperfine field of size 1.6 T.", "By Löwdin's projections, Sn's valence shell holds 1.39 s and 3.26 p electrons, of which the p orbital along the axis of Vzz holds 1.01 electrons, and the two across it 1.13 each on average. These counts move charge from anions to cations, so they compare only between sites with like neighbours, and to about 0.03 electron. In our tests an imbalance of under 0.2 electron followed the gradient poorly. In a few test crystals an s electron was worth about +3.6 mm/s of shift, and a p electron −0.4.", "The remaining notes are on the crystal's structure and ground state.", "Only some starts reach its moments, and DFT often gives such a metal moments that the real one lacks, so this one's may not be real."]}, "run_times": {"this_property": ["r²SCAN single point with electric field gradients, 2 runs (34 atoms, spin-polarised): 68 s (81 k-points) and 1.9 min (245 k-points) on 16 vCPUs (AMD EPYC).", "r²SCAN single point (34 atoms, 180 k-points, spin-polarised): 1.9 min on 16 vCPUs (AMD EPYC).", "Together these used 78 vCPU-minutes."]}}